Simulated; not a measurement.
{"formula": "Hf2ZrC3", "space_group": "P-3m1", "property": "orbital make-up of the electronic states", "method": {"name": "r²SCAN, with Löwdin's projections of the states", "program": "our DFT code", "known_error": "In our tests on 61 crystals, our DFT code and VASP agreed within 0.05 eV on a centre and 1 point on a share nine times in ten, but another choice of orbitals often changes a share by 10 to 60% of itself, and typically moves a centre by 0.1 eV, or by 0.3 for an early metal's d and 0.7 for a metal's p."}, "notes": ["Our DFT code projects the states on free atoms' orbitals, made orthogonal by Löwdin's method, and our own script averages over energy, so counts and shares are approximate.", "A shell's centre is the mean energy of the middle 80% of its filled states, over all its element's atoms, and its marks are the means around their 10% and 90% points. Its count includes its share of the bonds, so a formally empty shell has one too.", "Energies are from the Fermi level, and states are counted down to −17 eV. A shell may have gaps between its marks, so its centre is a mean and needn't be a level. Weight in a distant band can pull a mark far out, and the centre too.", "Densities of states are of both spins, and are converged to about 5%, except beside narrow peaks and in dips. Those at the Fermi level are averaged over about 0.1 eV, so beside a steep edge they take in its tail.", "The rest of the states lies in shells that aren't named, such as most elements' outer s, or in no orbital, as between the atoms. Most metals' empty p shells aren't projected on, so their neighbours' counts and shares take in part of that weight.", "These states are calculated without spin–orbit coupling, which would split Hf 5d."], "values": {"filled_shells": {"Hf 5d": {"electrons_per_atom": 2.8, "centre_eV": null, "lower_mark_eV": null, "upper_mark_eV": -1.5}, "Zr 4d": {"electrons_per_atom": 2.7, "centre_eV": null, "lower_mark_eV": null, "upper_mark_eV": -1.5}, "C 2p": {"electrons_per_atom": 3.3, "centre_eV": -2.75, "lower_mark_eV": -4.6, "upper_mark_eV": -1.2}}, "states_at_the_fermi_level_per_eV_per_atom": 0.12, "mean_states_per_eV_per_atom_in_ranges_from_the_fermi_level": {"−1.5 to 0 eV": 0.24, "−0.3 to 0 eV": 0.11, "0 to 0.3 eV": 0.12, "0 to 1.5 eV": 0.17}, "shares_at_the_fermi_level_percent": {"C 2p": 65, "Hf 5d": 20, "Zr 4d": 12, "the rest": 4}, "states_at_the_fermi_level_per_eV_per_atom_of_its_element": {"Hf 5d": 0.073, "Zr 4d": 0.086, "C 2p": 0.16}}, "structure": {"cell": {"a": 3.298, "c": 8.08}, "sites": [["Hf", "2d", "1/3", "2/3", 0.3346], ["Zr", "1a", 0, 0, 0], ["C", "1b", 0, 0, 0.5], ["C", "2d", "1/3", "2/3", 0.8301]], "relaxed_in": "r²SCAN", "starting_structure": "a calculated one from the Open Quantum Materials Database"}, "ground_state": {"method": "r²SCAN", "program": "our DFT code", "energy_above_hull_meV_per_atom": 3, "magnetic_order": "none"}, "notes_on_the_results": {"notes": ["Part of Hf 5d lies far down, among the s bands, which pull its lower mark down to −10.3 eV, and can pull its centre too, which comes out at −3.69 eV, so neither is given as a value.", "Part of Zr 4d lies far down, among the s bands, which pull its lower mark down to −9.3 eV, and can pull its centre too, which comes out at −3.35 eV, so neither is given as a value.", "Within 1.5 eV of the Fermi level the density of states, per eV and atom and averaged over about 0.1 eV, is highest (0.44) at the lower end of that range. Within 1.5 eV of the Fermi level it is lowest (0.10) at −0.20 eV."]}, "run_times": {"this_property": ["Our DFT code, r²SCAN single point with density of states (6 atoms, 720 k-points, 4,232-point k-mesh for the density of states): 30 s on 4 vCPUs (AMD EPYC)."]}}